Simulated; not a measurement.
{"formula": "TaV2Au2", "space_group": "I4/mmm", "property": "Bader charges", "method": {"name": "r²SCAN, with Bader's analysis of the density", "program": "our DFT code", "known_error": "In our tests on over 100 crystals, our DFT code's and VASP's mean charges of an element differed by 0.01 e in the median, and by about 0.3 e at most, in perchlorates, where our DFT code's match a calculation with all the electrons."}, "notes": ["A Bader charge is not an oxidation state: in a salt it's usually smaller, and in an alloy it also counts how the atoms share the space.", "Our own script averages the atoms' charges, and gives any maximum of the density on a bond between two like atoms of a non-metal or metalloid to those atoms.", "Electrons between the atoms, as in an electride, count as an atom's unless the density has a maximum there.", "The values leave out spin–orbit coupling.", "The remaining notes are on the crystal's structure and ground state.", "r²SCAN can give a metal moments that are too large, or that the real one lacks, and can choose the wrong order.", "r²SCAN's large moments on V made several metals' volumes over 5% too large in our tests."], "values": {"mean_charges_e": {"Ta": 0.11, "V": 0.71, "Au": -0.77}, "mean_basin_volumes_Å3": {"Ta": 18.0, "V": 11.8, "Au": 19.8}}, "structure": {"cell": {"a": 3.274, "c": 15.145}, "sites": [["Ta", "2a", 0, 0, 0], ["V", "4e", 0, 0, 0.4028], ["Au", "4e", 0, 0, 0.1952]], "relaxed_in": "r²SCAN", "starting_structure": "a calculated one from the Open Quantum Materials Database"}, "ground_state": {"method": "r²SCAN", "program": "our DFT code", "energy_above_hull_meV_per_atom": 24, "magnetic_order": "antiferromagnetic"}, "run_times": {"this_property": ["Our DFT code, r²SCAN single point with Bader charges (10 atoms, 576 k-points, spin-polarised): 43 s on 16 vCPUs (AMD EPYC)."]}}